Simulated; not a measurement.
{"formula": "Ca3Ir", "space_group": "Cmcm", "property": "Bader charges", "method": {"name": "r²SCAN+rVV10, with Bader's analysis of the density", "program": "our DFT code", "known_error": "In our tests on over 100 crystals, our DFT code's and VASP's mean charges of an element differed by 0.01 e in the median, and by about 0.3 e at most, in perchlorates, where our DFT code's match a calculation with all the electrons."}, "notes": ["Sites are numbered by element in the order of the structure's list, and are given only where an element's atoms differ by 0.05 e or more.", "A Bader charge is not an oxidation state: in a salt it's usually smaller, and in an alloy it also counts how the atoms share the space.", "Our own script averages the atoms' charges, and gives any maximum of the density on a bond between two like atoms of a non-metal or metalloid to those atoms.", "Electrons between the atoms, as in an electride, count as an atom's unless the density has a maximum there.", "The values leave out spin–orbit coupling."], "caution": "The crystal's structure or ground state is in some doubt; see the notes after the results.", "structure": {"cell": {"a": 4.126, "b": 12.138, "c": 9.196}, "sites": [["Ca", "4c", 0, 0.0793, 0.25], ["Ca", "8f", 0, 0.3474, 0.0673], ["Ir", "4c", 0, 0.7455, 0.25]], "relaxed_in": "r²SCAN+rVV10", "starting_structure": "a calculated one from the Alexandria database"}, "values": {"mean_charges_e": {"Ca": 1.08, "Ir": -3.23}, "charges_of_unlike_sites_e": {"Ca1": 1.11, "Ca2": 1.06}, "mean_basin_volumes_Å3": {"Ca": 19.8, "Ir": 55.7}}, "ground_state": {"method": "r²SCAN+rVV10", "program": "our DFT code", "energy_above_hull_meV_per_atom": 19, "magnetic_order": "none"}, "notes_on_the_results": {"notes": ["The remaining notes are on the crystal's structure and ground state.", "The crystal lies 19 meV per atom above another structure of this formula, one from Alexandria in space group Pnma."]}, "run_times": {"this_property": ["Our DFT code, r²SCAN+rVV10 single point with Bader charges (8 atoms, 384 k-points): 34 s on 4 vCPUs (AMD EPYC)."]}}